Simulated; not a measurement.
{"formula": "La4IrPt", "space_group": "C2/m", "property": "orbital make-up of the electronic states", "method": {"name": "r²SCAN, with Löwdin's projections of the states", "program": "our DFT code", "known_error": "In our tests on 61 crystals, our DFT code and VASP agreed within 0.05 eV on a centre and 1 point on a share nine times in ten, but another choice of orbitals often changes a share by 10 to 60% of itself, and typically moves a centre by 0.1 eV, or by 0.3 for an early metal's d and 0.7 for a metal's p."}, "notes": ["Our DFT code projects the states on free atoms' orbitals, made orthogonal by Löwdin's method, and our own script averages over energy, so counts and shares are approximate.", "A shell's centre is the mean energy of the middle 80% of its filled states, over all its element's atoms, and its marks are the means around their 10% and 90% points. Its count includes its share of the bonds, so a formally empty shell has one too.", "Energies are from the Fermi level, and states are counted down to −12 eV, or −17 for La 5d. A shell may have gaps between its marks, so its centre is a mean and needn't be a level. Weight in a distant band can pull a mark far out, and the centre too.", "Densities of states are of both spins, and are converged to about 5%, except beside narrow peaks and in dips. Those at the Fermi level are averaged over about 0.1 eV, so beside a steep edge they take in its tail.", "The rest of the states lies in shells that aren't named, such as most elements' outer s, or in no orbital, as between the atoms. Most metals' empty p shells aren't projected on, so their neighbours' counts and shares take in part of that weight.", "The d shell of La is wide enough to take in part of the neighbours' states, so its weight in the filled states and at the Fermi level can be too high.", "The f shell of La is empty in the free atom, so its count is mixed in from other states, and its weight in the filled states and at the Fermi level depends much on the projection.", "These states are calculated without spin–orbit coupling, which would split Ir 5d and Pt 5d."], "values": {"filled_shells": {"La 5d": {"electrons_per_atom": 2.1, "centre_eV": -1.95, "lower_mark_eV": -3.9, "upper_mark_eV": -0.2}, "La 4f": {"electrons_per_atom": 0.2, "centre_eV": -2.32, "lower_mark_eV": -3.9, "upper_mark_eV": -0.2}, "Ir 5d": {"electrons_per_atom": 7.9, "centre_eV": -2.87, "lower_mark_eV": -3.4, "upper_mark_eV": -2.5}, "Pt 5d": {"electrons_per_atom": 8.8, "centre_eV": -3.77, "lower_mark_eV": -4.0, "upper_mark_eV": -3.3}}, "states_at_the_fermi_level_per_eV_per_atom": 0.94, "mean_states_per_eV_per_atom_in_ranges_from_the_fermi_level": {"−1.5 to 0 eV": 0.71, "−0.3 to 0 eV": 0.95, "0 to 0.3 eV": 0.96, "0 to 1.5 eV": 1.27}, "shares_at_the_fermi_level_percent": {"La 5d": 72, "La 4f": 7, "Ir 5d": 3, "Pt 5d": 1, "the rest": 17}, "states_at_the_fermi_level_per_eV_per_atom_of_its_element": {"La 5d": 1.02, "La 4f": 0.096, "Ir 5d": 0.14, "Pt 5d": 0.083}}, "structure": {"cell": {"a": 11.955, "b": 9.265, "c": 7.46, "beta": 111.73}, "sites": [["La", "4i", 0.0968, 0, 0.7614], ["La", "4i", 0.345, 0, 0.2364], ["La", "8j", 0.128, 0.2887, 0.2458], ["Ir", "4e", 0.25, 0.25, 0], ["Pt", "4i", 0.1963, 0, 0.4679]], "relaxed_in": "r²SCAN", "starting_structure": "a calculated one from the Alexandria database"}, "ground_state": {"method": "r²SCAN", "program": "our DFT code", "energy_above_hull_meV_per_atom": 22, "magnetic_order": "none"}, "notes_on_the_results": {"notes": ["Within 1.5 eV of the Fermi level the density of states, per eV and atom and averaged over about 0.1 eV, is highest (1.72) at +1.30 eV. Within 1.5 eV of the Fermi level it is lowest (0.54) at −1.30 eV."]}, "run_times": {"this_property": ["Our DFT code, r²SCAN single point with density of states (12 atoms, 5×5×5 k-mesh, 810-point k-mesh for the density of states): 76 s on 16 vCPUs (AMD EPYC)."]}}